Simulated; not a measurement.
{"material": "amorphous Al₇₃Y₁₇Sc₁₀ oxynitride with 36% N", "family": "amorphous high-κ oxides", "design": {"base": "Al", "second": "Y", "second_percent": 17, "third": "Sc", "third_percent": 10, "fourth": null, "fourth_percent": 0, "nitrogen": 36}, "nominal_atomic_percent": {"Al": 32.14, "N": 20.15, "O": 35.82, "Sc": 4.4, "Y": 7.49}, "method": "One cell of this glass, which learned potentials quenched from the melt and DFT then relaxed. One cell's values scatter about the glass's. Springs kept the hot anions from pairing. So fast a quench leaves more disorder than a real glass has, and the composition may really crystallise or unmix. VASP then calculated the cells in r²SCAN+rVV10 at one k-point, without spin. A cell counts as relaxed if no force is over 0.15 eV/Å. A learned potential proposes how the ions follow a strain or a field, and directions in which it slides are pinned. That can leave one cell's modulus a fifth too high. The moduli are Voigt's averages, an upper bound. Neighbours are counted within 1.32 times the cation's usual distance to its three nearest anions, and their means are over the cations. The mean bond length averages each kind of bond's median. The formation energy is from the elements' crystals and molecules, whose runs had their own cutoff and k-meshes, with no correction. The electrons' responses are plain r²SCAN's. The spectrum is of independent electrons on a finer mesh, with the empty bands raised by HSE06's shift. Tauc's line is fitted where α is 30,000 to 200,000 per cm, and no gap is given where it ends well below the cells' lowest transitions. The index is at 633 nm, from ε∞ in a finite field, with that spectrum's dispersion.", "check_against_measurements": {"summary": "Against measurements on dense films and bulk glasses of oxides and oxynitrides, this method's mean error, and its root-mean-square error in a change, were: density 1% low and 5% (45 cases); Young's modulus 18% low and 21% (29 cases); index 1% high and 3% (34 cases); dielectric constant κ 3% low and 37% (76 cases); Tauc gap 13% low and 23% (31 cases, and 1 with no value). Over amorphous materials of all sorts, they were 1% high and 2% for 50 bond lengths, and 1% high and 13% for 53 coordination numbers. No formation energy or thermal conductivity was compared.", "properties": {"density": {"bar": "met", "least_change_taken_as_resolved": "12%"}, "Young's modulus": {"bar": "missed, with an error in a change of 21% (23% among films), against a bar of 11% and 64% for predicting no change", "least_change_taken_as_resolved": "26%"}, "refractive index": {"bar": "missed, with an error in a change of 4.1% among films, against a bar of 3.5% and 19% for predicting no change", "least_change_taken_as_resolved": "7%"}, "dielectric constant κ": {"bar": "missed, with an error in a change of 37% (45% among films), against a bar of 15% and 90% for predicting no change", "least_change_taken_as_resolved": "57%"}, "Tauc gap": {"bar": "missed, with an error in a change of 23%, against a bar of 9% and 39% for predicting no change", "least_change_taken_as_resolved": "26%"}, "mean bond length": {"bar": "missed, with an error in a change of 2.7% among films, against a bar of 2% and 22% for predicting no change", "least_change_taken_as_resolved": "4%"}, "mean coordination number": {"bar": "missed, with an error in a change of 13% (15% among films), against a bar of 10% and 69% for predicting no change", "least_change_taken_as_resolved": "17%"}}}, "atoms_in_the_cell": {"Al": 33, "N": 21, "O": 36, "Sc": 4, "Y": 8}, "density_g_per_cm3": 3.689, "youngs_modulus_gpa": 158.762, "mean_coordination": 4.6, "mean_bond_length_angstrom": 1.978, "formation_energy_ev_per_atom": -2.621, "static_dielectric_constant": 14.114, "refractive_index": 1.982, "tauc_gap_ev": 4.076, "bulk_modulus_gpa": 129.7, "shear_modulus_gpa": 61.251, "electronic_dielectric_constant": 3.807, "hse06_gap_between_levels_at_gamma_ev": 3.518, "failures": [], "structure_from_the_learned_potential": {"cubic_cell_side_angstrom": 10.621, "positions_angstrom": {"Al": [[0.918, 8.927, 2.242], [1.977, 7.883, 10.4], [1.727, 8.024, 5.544], [8.541, 3.903, 9.523], [6.553, 3.574, 1.688], [4.738, 6.713, 9.308], [5.772, 4.382, 8.192], [3.121, 3.308, 5.42], [8.79, 2.56, 0.943], [3.725, 6.234, 4.794], [1.953, 0.699, 7.149], [0.467, 1.18, 1.836], [2.144, 3.475, 2.389], [5.499, 8.167, 5.869], [2.947, 2.931, 8.468], [4.392, 1.834, 2.998], [1.711, 6.106, 8.367], [1.085, 3.949, 10.596], [10.199, 1.069, 9.367], [5.869, 3.658, 5.14], [9.462, 7.597, 3.348], [0.763, 5.594, 5.277], [4.088, 4.312, 0.474], [7.649, 6.726, 9.111], [9.968, 6.138, 0.459], [7.371, 1.443, 3.752], [1.682, 6.269, 2.309], [6.567, 6.203, 3.83], [8.625, 10.267, 1.352], [3.721, 8.606, 7.605], [0.927, 2.495, 4.475], [7.348, 9.101, 3.939], [5.572, 10.128, 0.996]], "N": [[2.325, 4.84, 1.16], [2.753, 2.473, 3.807], [3.631, 7.865, 5.844], [5.69, 1.988, 4.403], [7.587, 5.042, 8.446], [7.286, 3.051, 10.62], [2.275, 7.879, 1.56], [0.873, 6.732, 6.801], [10.424, 6.507, 2.158], [4.504, 3.397, 9.363], [4.777, 3.142, 1.698], [8.002, 2.71, 2.59], [1.463, 1.466, 8.823], [9.708, 1.0, 0.642], [3.294, 2.172, 6.814], [3.077, 7.437, 8.954], [2.042, 6.294, 4.155], [9.455, 2.578, 8.634], [4.366, 0.205, 2.18], [1.678, 4.305, 8.808], [9.843, 4.235, 0.331]], "O": [[4.989, 5.806, 0.182], [9.491, 3.956, 6.22], [1.059, 9.565, 6.588], [4.812, 0.111, 10.104], [0.647, 1.548, 6.057], [7.561, 10.489, 2.817], [7.586, 7.529, 2.994], [1.285, 9.4, 9.837], [8.907, 8.742, 4.699], [4.991, 5.865, 7.822], [5.425, 8.477, 1.539], [6.237, 7.679, 9.606], [1.534, 2.383, 1.001], [3.364, 10.291, 7.478], [6.624, 0.887, 8.096], [4.905, 6.736, 3.581], [5.802, 9.465, 4.708], [7.201, 4.731, 4.69], [8.433, 7.796, 7.97], [6.732, 7.035, 5.478], [1.546, 10.476, 1.768], [8.399, 6.82, 0.07], [6.935, 5.267, 2.207], [0.574, 6.771, 9.798], [1.104, 8.898, 4.046], [9.265, 10.34, 8.584], [1.448, 3.974, 5.673], [9.755, 6.184, 4.619], [6.131, 3.254, 6.847], [0.533, 3.772, 3.232], [4.333, 4.595, 5.219], [8.263, 0.944, 5.229], [0.032, 1.273, 3.511], [5.551, 8.984, 7.432], [7.267, 10.084, 0.209], [9.754, 9.107, 2.118]], "Sc": [[5.818, 1.852, 9.811], [7.193, 9.621, 8.754], [0.395, 3.214, 7.436], [6.518, 6.944, 1.068]], "Y": [[10.539, 8.586, 8.241], [8.138, 2.284, 6.912], [10.225, 10.418, 5.032], [5.09, 0.749, 6.45], [3.896, 8.834, 3.031], [9.169, 4.593, 3.124], [2.664, 0.385, 10.583], [8.438, 5.951, 6.395]]}}, "structure_relaxed_by_dft": {"cubic_cell_side_angstrom": 10.607, "positions_angstrom": {"Al": [[0.924, 8.925, 2.238], [1.965, 7.864, 10.389], [1.718, 7.977, 5.517], [8.529, 3.902, 9.514], [6.542, 3.57, 1.69], [4.728, 6.712, 9.296], [5.763, 4.372, 8.197], [3.122, 3.282, 5.412], [8.784, 2.563, 0.945], [3.714, 6.218, 4.791], [1.95, 0.695, 7.147], [0.473, 1.182, 1.837], [2.153, 3.462, 2.391], [5.481, 8.166, 5.853], [2.938, 2.909, 8.467], [4.395, 1.833, 2.994], [1.711, 6.093, 8.354], [1.087, 3.942, 10.592], [10.187, 1.075, 9.356], [5.857, 3.662, 5.145], [9.455, 7.591, 3.339], [0.742, 5.563, 5.277], [4.077, 4.31, 0.476], [7.639, 6.729, 9.087], [9.953, 6.126, 0.454], [7.355, 1.431, 3.748], [1.674, 6.259, 2.317], [6.554, 6.199, 3.813], [8.619, 10.261, 1.355], [3.705, 8.6, 7.592], [0.923, 2.489, 4.475], [7.334, 9.084, 3.937], [5.569, 10.101, 0.98]], "N": [[2.323, 4.837, 1.169], [2.749, 2.446, 3.804], [3.622, 7.849, 5.838], [5.682, 1.989, 4.406], [7.577, 5.038, 8.433], [7.276, 3.05, 10.604], [2.272, 7.865, 1.56], [0.862, 6.708, 6.797], [10.409, 6.498, 2.153], [4.492, 3.378, 9.367], [4.768, 3.15, 1.707], [7.986, 2.701, 2.589], [1.454, 1.47, 8.813], [9.701, 1.005, 0.636], [3.288, 2.157, 6.812], [3.067, 7.433, 8.942], [2.023, 6.299, 4.169], [9.443, 2.586, 8.613], [4.387, 0.21, 2.166], [1.683, 4.296, 8.807], [9.829, 4.224, 0.34]], "O": [[4.984, 5.799, 0.175], [9.508, 3.977, 6.174], [1.062, 9.55, 6.577], [4.81, 0.084, 10.074], [0.642, 1.539, 6.054], [7.56, 10.471, 2.819], [7.575, 7.524, 2.979], [1.267, 9.381, 9.838], [8.889, 8.721, 4.697], [4.97, 5.845, 7.819], [5.415, 8.456, 1.519], [6.228, 7.678, 9.585], [1.539, 2.383, 1.003], [3.36, 10.283, 7.471], [6.631, 0.9, 8.099], [4.887, 6.719, 3.576], [5.783, 9.463, 4.689], [7.184, 4.732, 4.689], [8.422, 7.793, 7.941], [6.723, 7.048, 5.451], [1.559, 10.471, 1.781], [8.396, 6.821, 0.054], [6.923, 5.262, 2.2], [0.574, 6.75, 9.787], [1.08, 8.877, 4.041], [9.256, 10.326, 8.58], [1.465, 3.959, 5.667], [9.746, 6.188, 4.606], [6.119, 3.25, 6.851], [0.54, 3.773, 3.239], [4.316, 4.581, 5.215], [8.246, 0.931, 5.224], [0.02, 1.274, 3.508], [5.546, 8.992, 7.411], [7.26, 10.088, 0.207], [9.746, 9.098, 2.11]], "Sc": [[5.815, 1.839, 9.816], [7.192, 9.622, 8.74], [0.403, 3.209, 7.424], [6.52, 6.934, 1.057]], "Y": [[10.532, 8.574, 8.228], [8.135, 2.301, 6.884], [10.209, 10.395, 5.024], [5.101, 0.747, 6.453], [3.894, 8.823, 3.017], [9.156, 4.585, 3.124], [2.663, 0.373, 10.567], [8.421, 5.971, 6.372]]}}, "run_times": ["melt and quench on the learned potential PET-MAD-S 1.6 (with VASP's single points, to correct its pressure), 6 runs (100 to 102 atoms): 2,816 to 7,094 s each on 4 vCPUs (AMD EPYC, Intel Xeon).", "r²SCAN+rVV10 relaxation in VASP, 6 runs (100 to 102 atoms): 302 to 825 s each on 16 vCPUs (AMD EPYC, Intel Xeon).", "r²SCAN response to a field in VASP, 4 runs (100 to 102 atoms): 666 to 1,658 s each on 16 vCPUs (AMD EPYC, Intel Xeon).", "r²SCAN+rVV10 force constants in VASP, 4 runs (100 to 102 atoms): 524 to 905 s each on 16 vCPUs (AMD EPYC, Intel Xeon).", "r²SCAN+rVV10 elastic constants in VASP, 6 runs (100 to 102 atoms): 597 to 1,675 s each on 16 vCPUs (AMD EPYC, Intel Xeon).", "HSE06 levels in VASP, 4 runs (100 to 102 atoms): 123 to 239 s each on 16 vCPUs (AMD EPYC, Intel Xeon).", "r²SCAN optical spectrum in VASP, 4 runs (100 to 102 atoms): 605 to 2,158 s each on 16 vCPUs (AMD EPYC, Intel Xeon)."]}